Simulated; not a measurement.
{"formula": "TlAlSiO4", "space_group": "Pnma", "property": "infrared spectrum", "method": {"name": "r²SCAN, from the harmonic vibrations at Γ and the Born charges", "program": "dft", "known_error": "In our tests of r²SCAN on 200 measured infrared and Raman lines of 41 crystals, half of the frequencies were within 1.6% and nine in ten within 7%, soft ones worst, but no intensity was compared with a measurement."}, "notes": ["By symmetry, the optical modes are 13Ag + 8B1g + 13B2g + 8B3g, seen in Raman spectra alone; 12B1u + 7B2u + 12B3u, seen in infrared spectra alone; and 8Au, seen in neither.", "Only a few kinds of bond are examined in naming a mode's motion, so it may also stretch others.", "The lines are at their harmonic, transverse frequencies. Stability away from Γ wasn't calculated. Intensities are areas, averaged over directions and for a mole of the formula as it's written. A relative one has the largest as 100, and is null where symmetry forbids the line. Brackets give the direction of the field that is absorbed. Only the main shares of the kinetic energy are given.", "The values leave out spin–orbit coupling.", "The remaining notes are on the crystal's structure and ground state.", "The gap in r²SCAN is typically 20 to 30% too narrow, by our tests.", "With spin–orbit coupling a gap in r²SCAN is usually too narrow, so it needn't be nearer the real one than the gap without."], "caution": "Some of these results are doubtful; see the notes after them.", "values": {"infrared_active_lines": 31, "strongest_line_cm-1": 908, "its_intensity_km_per_mol": 926, "total_intensity_km_per_mol": 4929, "highest_polar_longitudinal_frequency_cm-1": 1196, "lines": [{"frequency_cm-1": 22, "symmetry": "B3g", "relative_intensity": null, "raman_active": true, "kinetic_energy": "O 94%"}, {"frequency_cm-1": 24, "symmetry": "Ag", "relative_intensity": null, "raman_active": true, "kinetic_energy": "Tl 68%, O 22%"}, {"frequency_cm-1": 25, "symmetry": "Au", "relative_intensity": null, "raman_active": false, "kinetic_energy": "Tl 96%"}, {"frequency_cm-1": 30, "symmetry": "B2u (∥ b)", "relative_intensity": 3, "raman_active": false, "kinetic_energy": "O 60%, Tl 23%"}, {"frequency_cm-1": 34, "symmetry": "B1g", "relative_intensity": null, "raman_active": true, "kinetic_energy": "Tl 100%"}, {"frequency_cm-1": 34, "symmetry": "B2g", "relative_intensity": null, "raman_active": true, "kinetic_energy": "O 76%, Tl 17%"}, {"frequency_cm-1": 37, "symmetry": "B3g", "relative_intensity": null, "raman_active": true, "kinetic_energy": "Tl 100%"}, {"frequency_cm-1": 47, "symmetry": "B2g", "relative_intensity": null, "raman_active": true, "kinetic_energy": "Tl 85%"}, {"frequency_cm-1": 48, "symmetry": "B3u (∥ a)", "relative_intensity": 0, "raman_active": false, "kinetic_energy": "Tl 100%"}, {"frequency_cm-1": 50, "symmetry": "B1u (∥ c)", "relative_intensity": 0, "raman_active": false, "kinetic_energy": "Tl 92%"}, {"frequency_cm-1": 56, "symmetry": "Au", "relative_intensity": null, "raman_active": false, "kinetic_energy": "O 65%, Si 17%"}, {"frequency_cm-1": 56, "symmetry": "Ag", "relative_intensity": null, "raman_active": true, "kinetic_energy": "Tl 82%"}, {"frequency_cm-1": 59, "symmetry": "B2u (∥ b)", "relative_intensity": 4, "raman_active": false, "kinetic_energy": "O 77%"}, {"frequency_cm-1": 59, "symmetry": "Ag", "relative_intensity": null, "raman_active": true, "kinetic_energy": "Tl 49%, O 34%"}, {"frequency_cm-1": 62, "symmetry": "B1u (∥ c)", "relative_intensity": 3, "raman_active": false, "kinetic_energy": "O 69%, Tl 18%"}, {"frequency_cm-1": 65, "symmetry": "B2g", "relative_intensity": null, "raman_active": true, "kinetic_energy": "Tl 98%"}, {"frequency_cm-1": 74, "symmetry": "B3u (∥ a)", "relative_intensity": 6, "raman_active": false, "kinetic_energy": "O 38%, Tl 36%"}, {"frequency_cm-1": 91, "symmetry": "B1u (∥ c)", "relative_intensity": 2, "raman_active": false, "kinetic_energy": "O 62%, Tl 21%"}, {"frequency_cm-1": 112, "symmetry": "B1g", "relative_intensity": null, "raman_active": true, "kinetic_energy": "O 72%, Al 15%"}, {"frequency_cm-1": 114, "symmetry": "B3g", "relative_intensity": null, "raman_active": true, "kinetic_energy": "O 59%, Al 21%, Si 19%"}, {"frequency_cm-1": 159, "symmetry": "B1u (∥ c)", "relative_intensity": 0, "raman_active": false, "kinetic_energy": "O 53%, Al 21%, Si 20%"}, {"frequency_cm-1": 180, "symmetry": "Ag", "relative_intensity": null, "raman_active": true, "kinetic_energy": "O 60%, Si 24%, Al 16%"}, {"frequency_cm-1": 184, "symmetry": "Au", "relative_intensity": null, "raman_active": false, "kinetic_energy": "O 97%"}, {"frequency_cm-1": 189, "symmetry": "B1g", "relative_intensity": null, "raman_active": true, "kinetic_energy": "O 87%"}, {"frequency_cm-1": 200, "symmetry": "B3g", "relative_intensity": null, "raman_active": true, "kinetic_energy": "O 90%"}, {"frequency_cm-1": 209, "symmetry": "B2u (∥ b)", "relative_intensity": 2, "raman_active": false, "kinetic_energy": "O 96%"}, {"frequency_cm-1": 224, "symmetry": "B3u (∥ a)", "relative_intensity": 0, "raman_active": false, "kinetic_energy": "O 96%"}, {"frequency_cm-1": 225, "symmetry": "B1g", "relative_intensity": null, "raman_active": true, "kinetic_energy": "O 92%"}, {"frequency_cm-1": 240, "symmetry": "Au", "relative_intensity": null, "raman_active": false, "kinetic_energy": "O 96%"}, {"frequency_cm-1": 254, "symmetry": "Ag", "relative_intensity": null, "raman_active": true, "kinetic_energy": "O 83%"}, {"frequency_cm-1": 261, "symmetry": "B2g", "relative_intensity": null, "raman_active": true, "kinetic_energy": "O 60%, Si 30%"}, {"frequency_cm-1": 311, "symmetry": "B3u (∥ a)", "relative_intensity": 4, "raman_active": false, "kinetic_energy": "O 86%"}, {"frequency_cm-1": 311, "symmetry": "Au", "relative_intensity": null, "raman_active": false, "kinetic_energy": "O 64%, Al 34%"}, {"frequency_cm-1": 318, "symmetry": "B2g", "relative_intensity": null, "raman_active": true, "kinetic_energy": "O 84%"}, {"frequency_cm-1": 322, "symmetry": "B3u (∥ a)", "relative_intensity": 0, "raman_active": false, "kinetic_energy": "O 76%, Si 23%"}, {"frequency_cm-1": 324, "symmetry": "B1g", "relative_intensity": null, "raman_active": true, "kinetic_energy": "O 63%, Al 28%"}, {"frequency_cm-1": 335, "symmetry": "B2g", "relative_intensity": null, "raman_active": true, "kinetic_energy": "Al 45%, O 41%"}, {"frequency_cm-1": 351, "symmetry": "B2u (∥ b)", "relative_intensity": 22, "raman_active": false, "kinetic_energy": "O 78%, Al 22%"}, {"frequency_cm-1": 363, "symmetry": "Ag", "relative_intensity": null, "raman_active": true, "kinetic_energy": "O 74%, Si 16%"}, {"frequency_cm-1": 372, "symmetry": "B3u (∥ a)", "relative_intensity": 4, "raman_active": false, "kinetic_energy": "Al 52%, O 40%"}, {"frequency_cm-1": 374, "symmetry": "B1u (∥ c)", "relative_intensity": 1, "raman_active": false, "kinetic_energy": "O 98%"}, {"frequency_cm-1": 376, "symmetry": "B3g", "relative_intensity": null, "raman_active": true, "kinetic_energy": "O 75%, Al 20%"}, {"frequency_cm-1": 378, "symmetry": "Ag", "relative_intensity": null, "raman_active": true, "kinetic_energy": "O 65%, Al 35%"}, {"frequency_cm-1": 389, "symmetry": "B2g", "relative_intensity": null, "raman_active": true, "kinetic_energy": "O 83%"}, {"frequency_cm-1": 409, "symmetry": "Au", "relative_intensity": null, "raman_active": false, "kinetic_energy": "O 85%"}, {"frequency_cm-1": 413, "symmetry": "B2u (∥ b)", "relative_intensity": 33, "raman_active": false, "kinetic_energy": "O 80%, Si 17%"}, {"frequency_cm-1": 414, "symmetry": "Ag", "relative_intensity": null, "raman_active": true, "kinetic_energy": "O 67%, Al 20%"}, {"frequency_cm-1": 423, "symmetry": "B1u (∥ c)", "relative_intensity": 59, "raman_active": false, "kinetic_energy": "O 66%, Al 25%"}, {"frequency_cm-1": 451, "symmetry": "B2g", "relative_intensity": null, "raman_active": true, "kinetic_energy": "O 47%, Al 39%"}, {"frequency_cm-1": 452, "symmetry": "B3g", "relative_intensity": null, "raman_active": true, "kinetic_energy": "O 91%"}, {"frequency_cm-1": 457, "symmetry": "B1g", "relative_intensity": null, "raman_active": true, "kinetic_energy": "O 93%"}, {"frequency_cm-1": 527, "symmetry": "B1u (∥ c)", "relative_intensity": 0, "raman_active": false, "kinetic_energy": "Al 49%, O 45%"}, {"frequency_cm-1": 535, "symmetry": "B3u (∥ a)", "relative_intensity": 17, "raman_active": false, "kinetic_energy": "Al 56%, O 33%"}, {"frequency_cm-1": 579, "symmetry": "B2g", "relative_intensity": null, "raman_active": true, "kinetic_energy": "Si 40%, Al 32%, O 28%"}, {"frequency_cm-1": 588, "symmetry": "B3u (∥ a)", "relative_intensity": 49, "raman_active": false, "kinetic_energy": "O 59%, Si 34%"}, {"frequency_cm-1": 612, "symmetry": "B1u (∥ c)", "relative_intensity": 0, "raman_active": false, "kinetic_energy": "Si 51%, O 30%, Al 19%"}, {"frequency_cm-1": 637, "symmetry": "B2u (∥ b)", "relative_intensity": 3, "raman_active": false, "kinetic_energy": "Al 47%, Si 32%, O 21%"}, {"frequency_cm-1": 640, "symmetry": "Au", "relative_intensity": null, "raman_active": false, "kinetic_energy": "Al 47%, Si 30%, O 23%"}, {"frequency_cm-1": 642, "symmetry": "B1g", "relative_intensity": null, "raman_active": true, "kinetic_energy": "Al 47%, Si 30%, O 24%"}, {"frequency_cm-1": 646, "symmetry": "B3g", "relative_intensity": null, "raman_active": true, "kinetic_energy": "Al 47%, Si 30%, O 23%"}, {"frequency_cm-1": 661, "symmetry": "B1u (∥ c)", "relative_intensity": 0, "raman_active": false, "kinetic_energy": "Al 46%, Si 39%"}, {"frequency_cm-1": 663, "symmetry": "Ag", "relative_intensity": null, "raman_active": true, "kinetic_energy": "Al 47%, Si 40%"}, {"frequency_cm-1": 684, "symmetry": "B3u (∥ a)", "relative_intensity": 1, "raman_active": false, "kinetic_energy": "Si 42%, Al 40%, O 18%"}, {"frequency_cm-1": 742, "symmetry": "Ag", "relative_intensity": null, "raman_active": true, "kinetic_energy": "Al 40%, Si 33%, O 27%"}, {"frequency_cm-1": 771, "symmetry": "B2g", "relative_intensity": null, "raman_active": true, "kinetic_energy": "Al 39%, O 34%, Si 27%"}, {"frequency_cm-1": 908, "symmetry": "B1g", "relative_intensity": null, "raman_active": true, "kinetic_energy": "O 68%, Si 29%", "motion": "stretches Si–O"}, {"frequency_cm-1": 908, "symmetry": "B2u (∥ b)", "relative_intensity": 100, "raman_active": false, "kinetic_energy": "O 68%, Si 29%", "motion": "stretches Si–O"}, {"frequency_cm-1": 908, "symmetry": "Au", "relative_intensity": null, "raman_active": false, "kinetic_energy": "O 68%, Si 29%", "motion": "stretches Si–O"}, {"frequency_cm-1": 908, "symmetry": "B3g", "relative_intensity": null, "raman_active": true, "kinetic_energy": "O 68%, Si 29%", "motion": "stretches Si–O"}, {"frequency_cm-1": 944, "symmetry": "Ag", "relative_intensity": null, "raman_active": true, "kinetic_energy": "O 83%, Si 15%", "motion": "stretches Si–O"}, {"frequency_cm-1": 955, "symmetry": "B1u (∥ c)", "relative_intensity": 48, "raman_active": false, "kinetic_energy": "O 78%, Si 18%", "motion": "stretches Si–O"}, {"frequency_cm-1": 975, "symmetry": "B2g", "relative_intensity": null, "raman_active": true, "kinetic_energy": "O 79%, Si 17%", "motion": "stretches Si–O"}, {"frequency_cm-1": 1001, "symmetry": "B3u (∥ a)", "relative_intensity": 1, "raman_active": false, "kinetic_energy": "O 80%", "motion": "stretches Si–O"}, {"frequency_cm-1": 1063, "symmetry": "Ag", "relative_intensity": null, "raman_active": true, "kinetic_energy": "O 82%, Si 16%", "motion": "stretches Si–O"}, {"frequency_cm-1": 1075, "symmetry": "B3u (∥ a)", "relative_intensity": 46, "raman_active": false, "kinetic_energy": "O 73%, Si 23%", "motion": "stretches Si–O"}, {"frequency_cm-1": 1076, "symmetry": "B1u (∥ c)", "relative_intensity": 59, "raman_active": false, "kinetic_energy": "O 84%", "motion": "stretches Si–O"}, {"frequency_cm-1": 1099, "symmetry": "Ag", "relative_intensity": null, "raman_active": true, "kinetic_energy": "O 79%, Si 19%", "motion": "stretches Si–O"}, {"frequency_cm-1": 1100, "symmetry": "B2g", "relative_intensity": null, "raman_active": true, "kinetic_energy": "O 82%", "motion": "stretches Si–O"}, {"frequency_cm-1": 1137, "symmetry": "B2g", "relative_intensity": null, "raman_active": true, "kinetic_energy": "O 73%, Si 25%", "motion": "stretches Si–O"}, {"frequency_cm-1": 1141, "symmetry": "B3u (∥ a)", "relative_intensity": 62, "raman_active": false, "kinetic_energy": "O 81%, Si 15%", "motion": "stretches Si–O"}, {"frequency_cm-1": 1148, "symmetry": "B1u (∥ c)", "relative_intensity": 1, "raman_active": false, "kinetic_energy": "O 76%, Si 21%", "motion": "stretches Si–O"}]}, "structure": {"cell": {"a": 8.198, "b": 5.408, "c": 9.51}, "sites": [["Tl", "4c", 0.009, 0.25, 0.1834], ["Al", "4c", 0.3079, 0.25, 0.9124], ["Si", "4c", 0.2087, 0.25, 0.5731], ["O", "4c", 0.0148, 0.25, 0.562], ["O", "4c", 0.269, 0.25, 0.734], ["O", "8d", 0.2146, 0.5075, 0.9932]], "relaxed_in": "r²SCAN", "starting_structure": "a measured one from the Crystallography Open Database"}, "ground_state": {"method": "r²SCAN", "program": "dft", "energy_above_hull_meV_per_atom": 0, "magnetic_order": "none"}, "notes_on_the_results": {"notes": ["The Born charges, as means over directions and each element's atoms, are 1.74 for Tl, 2.85 for Al, 3.17 for Si and −1.94 for O. A line's dipole needn't follow from the mean Born charges, since their principal values run from −2.93 to −1.36 for O.", "The polar mode at 30 cm⁻¹ is so soft that a small error in the forces would move it far.", "The lowest vibration at Γ, at 22 cm⁻¹, is too near zero to tell whether the crystal would distort.", "The remaining notes are on the crystal's structure and ground state.", "The crystal's relaxation began in space group P2_1/c with 28 atoms in the primitive cell, and ended within 0.03 Å of the higher symmetry of space group Pnma.", "Learned potentials relaxed some other structures of this formula and put them higher, and DFT didn't calculate them, so one may still be lower."]}, "run_times": {"this_property": ["r²SCAN DFPT Γ-point phonons, permittivity and Born charges with their ground state (28 atoms, 24 k-points, further k-points of its own for the field's response): 62 s on 16 vCPUs (AMD EPYC)."]}}